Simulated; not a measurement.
{"material": "R-3m Y₂C(0001) on Pm-3m SrTl(111)", "family": "joints between two conductors", "design": {"substrate": "SrTl", "film": "Y2C", "fit": 1}, "method": "One abrupt interface between two stoichiometric slabs in vacuum, at 0 K, with the film strained to the substrate. Indices are on the axes of each space group's standard setting. Each crystal was relaxed beforehand in r²SCAN+rVV10 in VASP. The learned potential PET-MAD ranked its faces and endings, and with D3 chose the arrangement, and but for magnetic metals and some other magnets set the film's thinning and inner displacements and each slab's far face, which DFT holds as they are. r²SCAN+rVV10 in our DFT code (PAW, 480 eV, dipole correction) relaxed up to 6 Å on each side of the interface, and the same atoms of each slab alone, for up to three pairs of endings. The values are those of the pair with the highest work of separation less the cost of its two cuts, which is the potential's less what the bare slabs gain in DFT.", "check_against_measurements": {"summary": "The works were compared with published values for 30 pairs. The 6 pairs of solid elements, whose values rest on estimated surface energies, were 0.27 J/m² off (root mean square), but the 24 of a metal on a carbide, nitride or boride, mostly measured as liquid drops and then raised by 28% (the median by which the solid metals' calculated surface energies exceed their liquids' measured surface tensions), were 1.3 J/m² too high on average, and their differences hardly beat predicting none (1.15 against 1.26 J/m²). The work functions of 41 faces, nearly all of elements, were 0.31 eV off, and 0.11 eV too low on average. Works between other compounds, and the distance, are unchecked. About a fifth of the library was added after this comparison: most of its magnets, ordered alloys and semimetals, every crystal of over 24 atoms, and those with Pr, Nd or a noble gas.", "properties": {"work of separation": {"bar": "missed, with an error in a change of 1.18 J/m², against a bar of 0.45 and 1.44 for predicting no change", "least_change_taken_as_resolved": "1.45 J/m²"}, "contact potential": {"bar": "missed, with an error in a change of 0.41 eV, against a bar of 0.30 and 0.82 for predicting no change", "least_change_taken_as_resolved": "0.45 eV"}}}, "warnings": ["Nothing tests how far the two crystals would react in time, or whether this interface could be grown. Other faces, endings or oxygen contents can give very different values."], "caution": "Some of these results are doubtful; see the notes after them.", "substrate": {"formula": "SrTl", "space_group": "Pm-3m", "lattice_lengths_A": [4.033, 4.033, 4.033], "face": "(111)", "cells_in_the_ending": 1, "outer_planes_before_relaxing": "Tl, Sr at 1.2 Å, Tl at 2.3 Å", "on_the_relaxed_bare_face": "each element's outermost atom lies at a depth of 0.0 Å for Tl and 0.7 Å for Sr", "bare_work_function_eV": 3.53}, "film": {"formula": "Y2C", "space_group": "R-3m", "lattice_lengths_A": [3.61, 3.61, 18.305], "face": "(0001)", "cells_in_the_ending": 1, "outer_planes_before_relaxing": "Y, C at 1.3 Å, Y at 2.7 Å", "on_the_relaxed_bare_face": "each element's outermost atom lies at a depth of 0.0 Å for Y and 1.1 Å for C", "note": "The lattice lengths are the unstrained crystal's, and the bare levels the strained film's.", "bare_work_function_eV": 3.87}, "fit": "7 cells of Y₂C(0001) on 3 of SrTl(111), with [41-50] along [1-21], in 84.5 Å² and 72 atoms; the film is strained by +3.4% and +3.4% in the plane and −2.3% along its normal", "values": {"work_of_separation_J_per_m2": 1.7, "shortest_distance_across_A": 3.06, "contact_potential_eV": 0.34}, "standard_errors": {}, "definitions": {"work_of_separation_J_per_m2": "The energy to part the interface into two relaxed slabs, with the film still strained.", "shortest_distance_across_A": "The shortest distance between an atom of the substrate and one of the film.", "contact_potential_eV": "The film's work function less the substrate's, on the bare faces that join."}, "search": ["the learned potential PET-MAD, with D3's dispersion, relaxed 32 placings of 2 pairs of endings, and has a work of separation of 1.61 J/m² for this one", "SrTl ends, before relaxing and in one cell of its face, in Tl, Sr at 1.2 Å, Tl at 2.3 Å", "Y₂C ends, before relaxing and in one cell of its face, in Y, C at 1.3 Å, Y at 2.7 Å"], "other_endings": ["in the same DFT with SrTl ending in Sr, Tl at 1.2 Å, Sr at 2.3 Å, which ranks 0.58 J/m² behind: contact potential +1.38 eV and work of separation 1.13 J/m², with a bare work function of 2.49 eV for SrTl and Y–Tl nearest across (its joined cell's furthest atom, of Tl, moved 1.08 Å)"], "bonding": "shortest distance across 3.06 Å (Y–Tl, the film's atom first); contacts within 1.17 times their covalent radii and 0.7 Å of both atoms' shortest: Y–Tl 13.0 per nm² at 3.06–3.73 Å, Y–Sr 3.5 per nm² at 3.93–3.98 Å", "structure": {"cell_A": [[0.0, 9.879, 0.0], [-8.555, -4.939, 0.0], [0.0, 0.0, 34.56]], "symbols": "Sr Tl Sr Tl Sr Tl Sr Tl Sr Tl Sr Tl Sr Tl Sr Tl Sr Tl Sr Tl Sr Tl Sr Tl Sr Tl Sr Tl Sr Tl Y C Y Y C Y Y C Y Y C Y Y C Y Y C Y Y C Y Y C Y Y C Y Y C Y Y C Y Y C Y Y C Y Y C Y", "substrate_atoms": 30, "positions_from_the_learned_potential_A": [[-2.85, 1.65, 6.54], [-5.7, 0.01, 7.63], [-5.7, 3.3, 8.84], [-2.85, 1.65, 9.98], [-5.7, -0.0, 11.16], [-5.62, 3.29, 12.31], [-2.77, 1.53, 13.45], [-5.68, -0.01, 16.72], [-5.47, 3.18, 15.78], [-2.49, 1.56, 16.82], [-5.71, -3.29, 6.54], [-8.55, -4.93, 7.63], [-8.56, -1.64, 8.84], [-5.7, -3.29, 9.98], [-0.0, -0.0, 11.16], [-0.05, 3.37, 12.31], [-5.82, -3.3, 13.46], [-0.02, 0.0, 15.42], [-0.01, 3.56, 15.8], [-6.09, 6.33, 16.85], [-0.0, 6.59, 6.54], [-2.85, 4.95, 7.63], [-2.85, -1.64, 8.84], [-8.55, 1.65, 9.98], [-2.85, 4.94, 11.16], [-2.9, 8.17, 12.3], [-8.52, 1.77, 13.45], [-2.85, 4.91, 14.56], [-3.05, 8.06, 15.81], [-0.0, 6.99, 16.86], [-6.53, 4.14, 28.02], [-4.9, 5.55, 26.79], [-6.94, -3.63, 25.42], [-4.86, 5.55, 22.0], [-6.94, -3.62, 20.8], [-6.55, 4.17, 19.41], [-2.87, 4.84, 28.02], [-1.24, 6.25, 26.79], [-3.28, 6.96, 25.42], [-1.24, 6.24, 22.0], [-3.22, 6.95, 20.63], [-2.85, 4.84, 19.26], [-4.09, 1.31, 28.02], [-2.46, 2.73, 26.79], [-4.5, 3.43, 25.42], [-2.45, 2.76, 22.0], [-4.49, 3.48, 20.62], [-4.1, 1.29, 19.46], [-7.76, 0.61, 28.02], [-6.13, 2.02, 26.79], [-8.17, 2.72, 25.42], [-6.11, 2.06, 22.07], [-8.15, 2.75, 20.8], [-7.7, 0.61, 19.46], [-0.42, 2.02, 28.02], [-7.35, -1.51, 26.79], [-0.83, 4.13, 25.42], [-7.36, -1.52, 22.07], [-0.85, 4.12, 20.62], [-0.4, 1.99, 19.4], [-1.64, 8.37, 28.02], [-0.02, 9.78, 26.79], [-2.06, 0.6, 25.42], [-8.55, 4.85, 22.08], [-2.02, 0.61, 20.78], [-1.59, 8.4, 19.42], [-5.31, -2.22, 28.02], [-3.68, -0.8, 26.79], [-5.72, -0.1, 25.42], [-3.63, -0.81, 22.07], [-5.7, -0.09, 20.87], [-5.31, -2.16, 19.47]], "relaxed_positions_A": [[-2.85, 1.65, 6.54], [-5.7, 0.01, 7.63], [-5.7, 3.3, 8.84], [-2.85, 1.65, 9.98], [-5.7, -0.0, 11.16], [-5.57, 3.33, 12.36], [-2.82, 1.46, 13.48], [-5.67, -0.02, 16.71], [-5.36, 3.28, 15.84], [-2.4, 1.25, 16.94], [-5.71, -3.29, 6.54], [-8.55, -4.93, 7.63], [-8.56, -1.64, 8.84], [-5.7, -3.29, 9.98], [-0.0, -0.0, 11.16], [-0.11, 3.38, 12.36], [-5.87, -3.25, 13.47], [-0.02, -0.01, 15.22], [-0.13, 3.57, 15.83], [-6.32, 6.35, 16.96], [-0.0, 6.59, 6.54], [-2.85, 4.95, 7.63], [-2.85, -1.64, 8.84], [-8.55, 1.65, 9.98], [-2.85, 4.94, 11.16], [-2.88, 8.1, 12.37], [-8.43, 1.77, 13.47], [-2.85, 4.91, 14.37], [-3.01, 7.9, 15.85], [0.14, 7.14, 16.93], [-6.55, 4.16, 28.02], [-4.92, 5.57, 26.79], [-6.96, -3.61, 25.41], [-4.86, 5.56, 22.08], [-6.93, -3.6, 20.84], [-6.54, 4.17, 19.49], [-2.88, 4.86, 28.02], [-1.25, 6.28, 26.79], [-3.29, 6.98, 25.41], [-1.22, 6.27, 22.08], [-3.22, 6.97, 20.67], [-2.84, 4.86, 19.36], [-4.1, 1.34, 28.02], [-2.48, 2.75, 26.79], [-4.52, 3.45, 25.41], [-2.43, 2.76, 22.08], [-4.48, 3.47, 20.68], [-4.08, 1.31, 19.5], [-7.77, 0.63, 28.02], [-6.14, 2.04, 26.79], [-8.18, 2.74, 25.41], [-6.1, 2.06, 22.13], [-8.13, 2.76, 20.83], [-7.69, 0.63, 19.5], [-0.44, 2.04, 28.02], [-7.36, -1.48, 26.79], [-0.85, 4.16, 25.41], [-7.33, -1.5, 22.13], [-0.82, 4.15, 20.68], [-0.38, 2.0, 19.47], [-1.66, 8.39, 28.02], [-0.03, 9.81, 26.79], [-2.07, 0.63, 25.41], [-8.54, 4.86, 22.15], [-2.01, 0.62, 20.83], [-1.58, 8.42, 19.49], [-5.33, -2.19, 28.02], [-3.7, -0.78, 26.79], [-5.74, -0.08, 25.41], [-3.64, -0.79, 22.13], [-5.69, -0.08, 20.83], [-5.3, -2.15, 19.5]], "largest_force_eV_per_A": 0.05}, "notes_on_the_results": {"warnings": ["The joined cell has rearranged, moving an atom of Tl in SrTl by 2.1 Å, and another search could end elsewhere.", "The crystals have begun to react or mix, and the values include that. These atoms have lost at least half of their shortest bonds to their own crystal, and are bonded to the other: 1 Tl of SrTl (from Sr to Y)."]}, "run_times": ["structure search with the learned potential PET-MAD and D3 (72 atoms): 91 s on 16 vCPUs (Intel Xeon).", "r²SCAN+rVV10 relaxation of a slab in our DFT code, 3 runs (42 to 72 atoms): 115 to 374 s each on 16 vCPUs (AMD EPYC).", "r²SCAN+rVV10 single point of a slab in our DFT code, 3 runs (42 to 72 atoms): 126 to 369 s each on 16 vCPUs (AMD EPYC, Intel Xeon).", "r²SCAN+rVV10 relaxation of a slab in our DFT code, 2 runs (30 atoms): 21 to 46 s each on 16 vCPUs (AMD EPYC).", "r²SCAN+rVV10 single point of a slab in our DFT code, 2 runs (30 atoms): 15 to 26 s each on 16 vCPUs (AMD EPYC)."]}